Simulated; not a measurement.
{"material": "I4/mcm Zr₂Si(101) on Pm-3m TbHg(100)", "family": "joints between two conductors", "design": {"substrate": "TbHg", "film": "Zr2Si", "fit": 1}, "method": "One abrupt interface between two stoichiometric slabs in vacuum, at 0 K, with the film strained to the substrate. Indices are on the axes of each space group's standard setting. Each crystal was relaxed beforehand in r²SCAN+rVV10 in VASP. The learned potential PET-MAD ranked its faces and endings, and with D3 chose the arrangement, and but for magnetic metals and some other magnets set the film's thinning and inner displacements and each slab's far face, which DFT holds as they are. r²SCAN+rVV10 in our DFT code (PAW, 480 eV, dipole correction) relaxed up to 6 Å on each side of the interface, and the same atoms of each slab alone, for up to three pairs of endings. The values are those of the pair with the highest work of separation less the cost of its two cuts, which is the potential's less what the bare slabs gain in DFT.", "check_against_measurements": {"summary": "The works were compared with published values for 30 pairs. The 6 pairs of solid elements, whose values rest on estimated surface energies, were 0.27 J/m² off (root mean square), but the 24 of a metal on a carbide, nitride or boride, mostly measured as liquid drops and then raised by 28% (the median by which the solid metals' calculated surface energies exceed their liquids' measured surface tensions), were 1.3 J/m² too high on average, and their differences hardly beat predicting none (1.15 against 1.26 J/m²). The work functions of 41 faces, nearly all of elements, were 0.31 eV off, and 0.11 eV too low on average. Works between other compounds, and the distance, are unchecked. About a fifth of the library was added after this comparison: most of its magnets, ordered alloys and semimetals, every crystal of over 24 atoms, and those with Pr, Nd or a noble gas.", "properties": {"work of separation": {"bar": "missed, with an error in a change of 1.18 J/m², against a bar of 0.45 and 1.44 for predicting no change", "least_change_taken_as_resolved": "1.45 J/m²"}, "contact potential": {"bar": "missed, with an error in a change of 0.41 eV, against a bar of 0.30 and 0.82 for predicting no change", "least_change_taken_as_resolved": "0.45 eV"}}}, "known_limit": "Where our DFT code holds a lanthanide's 4f shell in the core, it uses pslibrary's PAW files with an added f projector. That projector was set by agreement with VASP, so a repeat in VASP isn't wholly independent.", "warnings": ["The 4f electrons of Tb are held in the core, as for a trivalent atom, by pslibrary's PAW files with an added f projector that was set by agreement with VASP.", "Nothing tests how far the two crystals would react in time, or whether this interface could be grown. Other faces, endings or oxygen contents can give very different values."], "caution": "Some of these results are doubtful; see the notes after them.", "substrate": {"formula": "TbHg", "space_group": "Pm-3m", "lattice_lengths_A": [3.695, 3.695, 3.695], "face": "(100)", "cells_in_the_ending": 1, "outer_planes_before_relaxing": "Tb, Hg at 1.8 Å", "on_the_relaxed_bare_face": "each element's outermost atom lies at a depth of 0.0 Å for Tb and 1.6 Å for Hg", "bare_work_function_eV": 3.35}, "film": {"formula": "Zr2Si", "space_group": "I4/mcm", "lattice_lengths_A": [6.619, 6.619, 5.284], "face": "(101)", "cells_in_the_ending": 1, "outer_planes_before_relaxing": "Zr, Si at 0.4 Å, Zr at 0.8 Å, Zr at 2.1 Å", "on_the_relaxed_bare_face": "each element's outermost atom lies at a depth of 0.0 Å for Zr and 0.2 Å for Si", "note": "The lattice lengths are the unstrained crystal's, and the bare levels the strained film's.", "bare_work_function_eV": 3.36}, "fit": "4 cells of Zr₂Si(101) on 8 of TbHg(100), with [1-1-1] along [011], in 109.2 Å² and 136 atoms; the film is strained by +0.2% and −2.8% in the plane and +0.8% along its normal", "values": {"work_of_separation_J_per_m2": 2.57, "shortest_distance_across_A": 2.83, "contact_potential_eV": 0.01}, "standard_errors": {}, "definitions": {"work_of_separation_J_per_m2": "The energy to part the interface into two relaxed slabs, with the film still strained.", "shortest_distance_across_A": "The shortest distance between an atom of the substrate and one of the film.", "contact_potential_eV": "The film's work function less the substrate's, on the bare faces that join."}, "search": ["the learned potential PET-MAD, with D3's dispersion, relaxed 32 placings of 2 pairs of endings, and has a work of separation of 2.69 J/m² for this one", "TbHg ends, before relaxing and in one cell of its face, in Tb, Hg at 1.8 Å", "Zr₂Si ends, before relaxing and in one cell of its face, in Zr, Si at 0.4 Å, Zr at 0.8 Å, Zr at 2.1 Å", "the potential has no spin, and was given Y in place of Tb"], "other_endings": ["in the same DFT with TbHg ending in Hg, Tb at 1.8 Å, which ranks 0.24 J/m² behind: contact potential −1.00 eV and work of separation 2.35 J/m², with a bare work function of 4.36 eV for TbHg and Si–Hg nearest across (its joined cell's furthest atom, of Hg, moved 2.21 Å; less sure, for a rearranged joined cell)"], "bonding": "shortest distance across 2.83 Å (Si–Tb, the film's atom first); contacts within 1.17 times their covalent radii and 0.7 Å of both atoms' shortest: Si–Tb 7.3 per nm² at 2.83–3.16 Å, Zr–Tb 19.2 per nm² at 2.88–3.69 Å, Zr–Hg 0.9 per nm² at 2.99 Å", "structure": {"cell_A": [[3.695, 3.695, 0.0], [-14.779, 14.779, 0.0], [0.0, 0.0, 40.32]], "symbols": "Hg Tb Hg Tb Hg Tb Hg Tb Hg Tb Hg Tb Hg Tb Hg Tb Hg Tb Hg Tb Hg Tb Hg Tb Hg Tb Hg Tb Hg Tb Hg Tb Hg Tb Hg Tb Hg Tb Hg Tb Hg Tb Hg Tb Hg Tb Hg Tb Hg Tb Hg Tb Hg Tb Hg Tb Hg Tb Hg Tb Hg Tb Hg Tb Zr Si Zr Zr Si Zr Zr Si Zr Zr Si Zr Zr Si Zr Zr Si Zr Zr Si Zr Zr Si Zr Zr Si Zr Zr Si Zr Zr Si Zr Zr Si Zr Zr Si Zr Zr Si Zr Zr Si Zr Zr Si Zr Zr Si Zr Zr Si Zr Zr Si Zr Zr Si Zr Zr Si Zr Zr Si Zr Zr Si Zr Zr Si Zr", "substrate_atoms": 64, "positions_from_the_learned_potential_A": [[-9.24, 12.92, 7.27], [-7.39, 14.77, 8.92], [-9.23, 12.94, 10.8], [-7.39, 14.78, 12.64], [-9.24, 12.93, 14.49], [-7.51, 14.73, 16.33], [-9.24, 12.65, 17.86], [-7.87, 14.02, 20.03], [-9.24, 16.62, 7.27], [-11.08, 14.77, 8.92], [-12.93, 12.94, 10.8], [-11.08, 14.78, 12.64], [-9.24, 16.63, 14.49], [-11.08, 14.92, 16.51], [-11.6, 13.54, 19.19], [-10.36, 16.22, 20.44], [-5.54, 9.23, 7.27], [-3.7, 11.08, 8.92], [-5.54, 9.24, 10.8], [-7.39, 7.39, 12.64], [-5.54, 9.24, 14.49], [-3.77, 10.91, 16.3], [-5.81, 8.98, 18.24], [-3.99, 10.73, 19.87], [-5.54, 12.92, 7.27], [-7.39, 11.08, 8.92], [-9.23, 9.24, 10.8], [-7.39, 11.08, 12.64], [-9.24, 9.24, 14.49], [-7.48, 10.83, 16.33], [-5.84, 12.6, 18.14], [-8.08, 10.42, 20.31], [-1.85, 5.53, 7.27], [-0.0, 7.38, 8.92], [-1.85, 5.55, 10.8], [-3.69, 3.69, 12.64], [-1.85, 5.54, 14.49], [-3.64, 3.76, 16.28], [-1.72, 5.8, 18.28], [-3.4, 3.87, 19.85], [-1.85, 9.23, 7.27], [-3.7, 7.38, 8.92], [-5.54, 5.55, 10.8], [-3.69, 7.39, 12.64], [-1.85, 9.24, 14.49], [-3.75, 7.33, 16.45], [-1.92, 9.07, 18.38], [-4.01, 7.33, 20.4], [-12.93, 16.62, 7.27], [-11.08, 18.47, 8.92], [1.85, 1.85, 10.8], [0.0, 0.0, 12.64], [1.85, 1.85, 14.49], [0.15, 0.15, 16.2], [2.37, 2.55, 18.32], [0.66, 0.77, 19.77], [1.85, 5.53, 7.27], [-0.0, 3.69, 8.92], [-1.85, 1.85, 10.8], [0.0, 3.69, 12.64], [1.85, 5.54, 14.49], [0.1, 3.84, 16.46], [-1.64, 2.04, 18.22], [0.32, 4.25, 20.42], [-12.0, 13.01, 33.05], [-13.96, 14.98, 32.85], [-11.62, 16.34, 32.36], [-9.67, 14.48, 31.14], [-10.95, 12.06, 30.72], [-12.87, 14.09, 30.37], [-11.57, 16.32, 29.02], [-8.88, 15.57, 28.66], [-10.18, 13.17, 28.26], [-12.94, 14.09, 26.97], [-10.52, 15.36, 26.58], [-7.8, 14.66, 26.23], [-10.17, 13.17, 24.85], [-12.18, 15.14, 24.49], [-9.76, 16.41, 24.12], [-7.76, 14.71, 22.95], [-13.83, 14.86, 22.49], [-11.18, 14.0, 22.11], [-7.38, 10.24, 33.05], [-9.35, 12.21, 32.85], [-7.0, 13.57, 32.36], [-5.06, 11.7, 31.14], [-6.33, 9.29, 30.72], [-8.25, 11.32, 30.37], [-6.95, 13.55, 29.02], [-7.96, 9.11, 28.66], [-5.56, 10.4, 28.26], [-8.26, 11.35, 26.98], [-5.85, 12.65, 26.58], [-6.86, 8.21, 26.21], [-5.53, 10.44, 24.88], [-7.44, 12.49, 24.55], [-8.7, 10.09, 24.11], [-6.78, 8.28, 22.77], [-8.98, 12.3, 22.37], [-6.18, 11.73, 22.2], [-2.77, 7.47, 33.05], [-4.73, 9.44, 32.85], [-6.08, 7.1, 32.36], [-4.13, 5.24, 31.14], [-1.71, 6.52, 30.72], [-3.63, 8.55, 30.37], [-6.03, 7.09, 29.02], [-3.34, 6.34, 28.66], [-0.94, 7.63, 28.26], [-3.66, 8.57, 26.95], [-4.94, 6.17, 26.56], [-2.28, 5.4, 26.19], [-0.99, 7.63, 24.87], [-2.86, 9.72, 24.49], [-4.12, 7.28, 24.08], [-2.31, 5.37, 22.68], [-4.39, 9.56, 22.46], [-1.74, 8.77, 22.15], [1.85, 4.7, 33.05], [-0.11, 6.67, 32.85], [-1.46, 4.33, 32.36], [0.49, 2.47, 31.14], [2.91, 3.75, 30.72], [0.99, 5.78, 30.37], [-1.41, 4.32, 29.02], [1.28, 3.57, 28.66], [-0.02, 1.17, 28.26], [0.92, 5.77, 26.96], [-0.37, 3.36, 26.56], [2.31, 2.59, 26.19], [-0.1, 1.1, 24.87], [-2.02, 3.18, 24.49], [0.41, 4.41, 24.09], [2.22, 2.51, 22.7], [0.09, 6.64, 22.48], [-0.99, 2.1, 22.18]], "relaxed_positions_A": [[-9.24, 12.92, 7.27], [-7.39, 14.77, 8.92], [-9.23, 12.94, 10.8], [-7.39, 14.78, 12.64], [-9.24, 12.93, 14.49], [-7.49, 14.78, 16.32], [-9.2, 12.72, 17.83], [-7.85, 14.04, 20.05], [-9.24, 16.62, 7.27], [-11.08, 14.77, 8.92], [-12.93, 12.94, 10.8], [-11.08, 14.78, 12.64], [-9.24, 16.63, 14.49], [-11.06, 14.99, 16.52], [-11.6, 13.5, 19.16], [-10.35, 16.21, 20.46], [-5.54, 9.23, 7.27], [-3.7, 11.08, 8.92], [-5.54, 9.24, 10.8], [-7.39, 7.39, 12.64], [-5.54, 9.24, 14.49], [-3.77, 10.93, 16.3], [-5.81, 9.0, 18.15], [-4.0, 10.73, 19.83], [-5.54, 12.92, 7.27], [-7.39, 11.08, 8.92], [-9.23, 9.24, 10.8], [-7.39, 11.08, 12.64], [-9.24, 9.24, 14.49], [-7.48, 10.85, 16.32], [-5.87, 12.6, 18.18], [-8.06, 10.42, 20.29], [-1.85, 5.53, 7.27], [-0.0, 7.38, 8.92], [-1.85, 5.55, 10.8], [-3.69, 3.69, 12.64], [-1.85, 5.54, 14.49], [-3.65, 3.78, 16.28], [-1.75, 5.77, 18.22], [-3.41, 3.83, 19.8], [-1.85, 9.23, 7.27], [-3.7, 7.38, 8.92], [-5.54, 5.55, 10.8], [-3.69, 7.39, 12.64], [-1.85, 9.24, 14.49], [-3.76, 7.33, 16.45], [-1.92, 9.05, 18.4], [-4.02, 7.31, 20.39], [-12.93, 16.62, 7.27], [-11.08, 18.47, 8.92], [1.85, 1.85, 10.8], [0.0, 0.0, 12.64], [1.85, 1.85, 14.49], [0.16, 0.15, 16.18], [2.33, 2.54, 18.28], [0.68, 0.73, 19.74], [1.85, 5.53, 7.27], [-0.0, 3.69, 8.92], [-1.85, 1.85, 10.8], [0.0, 3.69, 12.64], [1.85, 5.54, 14.49], [0.11, 3.84, 16.46], [-1.61, 2.01, 18.21], [0.34, 4.24, 20.44], [-11.97, 13.0, 33.05], [-13.94, 14.97, 32.85], [-11.59, 16.33, 32.35], [-9.64, 14.47, 31.14], [-10.92, 12.05, 30.71], [-12.84, 14.08, 30.36], [-11.54, 16.32, 29.02], [-8.86, 15.57, 28.65], [-10.15, 13.17, 28.26], [-12.91, 14.07, 26.96], [-10.5, 15.36, 26.58], [-7.79, 14.65, 26.21], [-10.18, 13.16, 24.86], [-12.19, 15.13, 24.47], [-9.77, 16.4, 24.12], [-7.79, 14.69, 22.92], [-13.85, 14.86, 22.49], [-11.2, 13.99, 22.08], [-7.36, 10.23, 33.05], [-9.32, 12.2, 32.85], [-6.97, 13.56, 32.35], [-5.03, 11.7, 31.14], [-6.3, 9.28, 30.71], [-8.22, 11.31, 30.36], [-6.92, 13.55, 29.02], [-7.93, 9.1, 28.65], [-5.53, 10.4, 28.26], [-8.25, 11.33, 26.96], [-5.85, 12.64, 26.57], [-6.84, 8.2, 26.2], [-5.54, 10.44, 24.88], [-7.48, 12.46, 24.51], [-8.72, 10.05, 24.1], [-6.8, 8.24, 22.75], [-9.03, 12.25, 22.38], [-6.19, 11.71, 22.18], [-2.74, 7.46, 33.05], [-4.7, 9.43, 32.85], [-6.05, 7.1, 32.35], [-4.1, 5.23, 31.14], [-1.68, 6.51, 30.71], [-3.6, 8.54, 30.36], [-6.0, 7.08, 29.02], [-3.31, 6.33, 28.65], [-0.91, 7.62, 28.26], [-3.64, 8.56, 26.95], [-4.93, 6.16, 26.56], [-2.26, 5.39, 26.19], [-0.99, 7.62, 24.88], [-2.87, 9.7, 24.47], [-4.13, 7.26, 24.07], [-2.31, 5.34, 22.69], [-4.42, 9.54, 22.44], [-1.75, 8.75, 22.13], [1.88, 4.69, 33.05], [-0.08, 6.66, 32.85], [-1.43, 4.33, 32.35], [0.52, 2.46, 31.14], [2.94, 3.74, 30.71], [1.02, 5.77, 30.36], [-1.38, 4.31, 29.02], [1.3, 3.56, 28.65], [0.01, 1.16, 28.26], [0.94, 5.76, 26.95], [-0.35, 3.36, 26.56], [2.33, 2.59, 26.18], [-0.09, 1.11, 24.9], [-2.03, 3.17, 24.48], [0.41, 4.39, 24.08], [2.21, 2.5, 22.7], [0.06, 6.62, 22.48], [-0.98, 2.11, 22.17]], "largest_force_eV_per_A": 0.016}, "notes_on_the_results": {"warnings": ["The joined cell has rearranged, moving an atom of Hg in TbHg by 1.7 Å, and another search could end elsewhere."]}, "run_times": ["structure search with the learned potential PET-MAD and D3 (136 atoms): 181 s on 16 vCPUs (Intel Xeon).", "r²SCAN+rVV10 relaxation of a slab in our DFT code, 3 runs (72 to 136 atoms): 96 to 1,052 s each on 16 vCPUs (AMD EPYC).", "r²SCAN+rVV10 single point of a slab in our DFT code, 3 runs (72 to 136 atoms): 85 to 445 s each on 16 vCPUs (AMD EPYC).", "r²SCAN+rVV10 relaxation of a slab in our DFT code, 2 runs (64 atoms): 525 to 849 s each on 16 vCPUs (AMD EPYC).", "r²SCAN+rVV10 single point of a slab in our DFT code, 2 runs (64 atoms): 271 to 315 s each on 16 vCPUs (AMD EPYC)."]}